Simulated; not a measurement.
{"formula": "MnInBr3", "space_group": "Pnma", "property": "orbital make-up of the electronic states", "method": {"name": "r²SCAN+U+rVV10 (U = 1.7 eV on Mn), with Löwdin's projections of the states", "program": "our DFT code", "known_error": "In our tests on eleven compounds of Cr to Ni, VASP's U, which acts on other orbitals than our DFT code's, gave the d states 1 to 9 points more of the valence edge, in one made the lowest empty state another band's, and moved the d states' centre up by up to 0.4 eV and the anion's p down by up to 0.6 in the five where those were compared, while another choice of orbitals often changes a share by 10 to 60% of itself."}, "notes": ["Our DFT code projects the states on free atoms' orbitals, made orthogonal by Löwdin's method, and our own script averages over energy, so counts and shares are approximate.", "A shell's centre is the mean energy of the middle 80% of its filled states, over all its element's atoms, and its marks are the means around their 10% and 90% points. Its count includes its share of the bonds, so a formally empty shell has one too.", "Energies are from the valence-band top, and states are counted down to −12 eV, or −17 for In 5s, In 5p and Br 4p. A shell may have gaps between its marks, so its centre is a mean and needn't be a level. Weight in a distant band can pull a mark far out, and the centre too.", "The U lowers the filled states of the shell that it acts on and raises the empty ones, so these figures depend on its size.", "The shares of the highest filled and the lowest empty state are means over any states that are degenerate with them. Those within 0.3 eV can differ, since a flatter band nearby can outweigh that state.", "The rest of the states lies in shells that aren't named, such as most elements' outer s, or in no orbital, as between the atoms. Most metals' empty p shells aren't projected on, so their neighbours' counts and shares take in part of that weight.", "These states are calculated without spin–orbit coupling, which would split Br 4p and In 5p.", "The remaining notes are on the crystal's structure and ground state.", "In our tests on five chlorides and bromides, the gap in r²SCAN with a U was up to 1.5 eV too narrow.", "r²SCAN+U+rVV10 can choose the wrong magnetic order, or give one to a crystal that really has none."], "values": {"filled_shells": {"Mn 3d": {"electrons_per_atom": 5.2, "centre_eV": -4.03, "lower_mark_eV": -5.0, "upper_mark_eV": -2.0}, "In 5s": {"electrons_per_atom": 1.9, "centre_eV": -2.55, "lower_mark_eV": -5.1, "upper_mark_eV": -0.5}, "In 5p": {"electrons_per_atom": 0.9, "centre_eV": null, "lower_mark_eV": null, "upper_mark_eV": -1.5}, "Br 4p": {"electrons_per_atom": 5.5, "centre_eV": -2.88, "lower_mark_eV": -4.7, "upper_mark_eV": -1.2}}, "shares_within_0.3_eV_of_the_valence_band_top_percent": {"Br 4p": 51, "In 5s": 42, "Mn 3d": 3, "In 5p": 2, "the rest": 2}, "shares_within_0.3_eV_of_the_conduction_band_bottom_percent": {"In 5p": 79, "Br 4p": 8, "Mn 3d": 3, "In 5s": 1, "the rest": 9}, "shares_of_the_highest_filled_state_percent": {"Br 4p": 53, "In 5s": 41, "Mn 3d": 2, "In 5p": 2, "the rest": 1}, "shares_of_the_lowest_empty_state_percent": {"In 5p": 81, "Br 4p": 7, "Mn 3d": 2, "the rest": 9}}, "structure": {"cell": {"a": 9.398, "b": 3.961, "c": 15.195}, "sites": [["Mn", "4c", 0.1626, 0.25, 0.0559], ["In", "4c", 0.4611, 0.25, 0.8245], ["Br", "4c", 0.0241, 0.25, 0.8967], ["Br", "4c", 0.1706, 0.25, 0.4965], ["Br", "4c", 0.2792, 0.25, 0.2118]], "relaxed_in": "r²SCAN+U+rVV10 (U = 1.7 eV on Mn)", "starting_structure": "a calculated one from the Materials Project"}, "ground_state": {"method": "r²SCAN+U+rVV10", "program": "our DFT code", "energy_above_hull_meV_per_atom": 0, "magnetic_order": "antiferromagnetic"}, "notes_on_the_results": {"notes": ["Part of In 5p lies far down, among the s bands, which pull its lower mark down to −15.0 eV, and can pull its centre too, which comes out at −5.03 eV, so neither is given as a value."]}, "run_times": {"this_property": ["Our DFT code, r²SCAN+U+rVV10 single point with density of states (20 atoms, 63 k-points, 336-point k-mesh for the density of states, spin-polarised): 3.6 min on 16 vCPUs (AMD EPYC)."]}}